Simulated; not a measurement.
{"formula": "AmMg3P3", "space_group": "P6_3/mmc", "property": "electric field gradients and quadrupole couplings", "method": {"name": "r²SCAN", "program": "dft", "known_error": "In our tests on 74 crystals, none a known magnet or with a U, 83 quadrupole couplings lay typically 10% from the measured ones, but small ones can be far off, and in four salts with nearly degenerate d orbitals Fe's Mössbauer splittings were mostly 1.6 to 3 times too large."}, "notes": ["The gradients are for atoms at rest. Vzz is the tensor's principal value of largest size. A coupling is the size of eQVzz/h, for the isotope's tabulated quadrupole moment Q (Stone, IAEA, INDC(NDS)-0833, 2021). A site's number counts its element's sites in the structure's order.", "Spin–orbit coupling is left out, which can move the gradients at and beside Am. In our tests it moved some heavy elements' by next to nothing, and Bi's in Bi₂Se₃ by over half.", "The gradients are those of the magnetic state, whose order, uneven filling of the orbitals or slight distortion can give a site a gradient or an asymmetry that the structure's symmetry forbids. Where it makes a site's atoms differ, the largest is given. An NQR line leaves out the hyperfine field of that order, which would split it.", "The remaining notes are on the crystal's structure and ground state.", "Nearly all the compounds of Am from which the hull is built are copies of like elements' compounds, so a missing competing phase is likelier than usual.", "A partly filled 5f shell has several states in r²SCAN, and a calculation can end in one that is up to 0.1 eV per atom above the lowest, with another gap and another ranking of the magnetic orders. In our tests, r²SCAN's volumes for metals with moments on americium ran from 4 to 15% too large. In our tests against measurement, r²SCAN bound trivalent americium too weakly, by about 0.8 eV for each Am atom, and tetravalent by 0.4. So it can make americium divalent where it really isn't.", "The ground state's moments on americium are the spins alone, without the orbital moments that spin–orbit coupling brings. In trivalent americium, the usual kind, the orbital moment cancels the spin, so americium may really have no moment.", "DFT can miss strong correlation in the 5f bands of americium, so the real states at the Fermi level may be quite different.", "r²SCAN can give a metal moments that are too large, or that the real one lacks, and can choose the wrong order."], "caution": "Some of these results are doubtful; see the notes after them.", "structure": {"cell": {"a": 4.214, "c": 20.543}, "sites": [["Am", "2a", 0, 0, 0], ["Mg", "2c", "1/3", "2/3", 0.25], ["Mg", "4f", "1/3", "2/3", 0.6289], ["P", "2d", "1/3", "2/3", 0.75], ["P", "4f", "1/3", "2/3", 0.0788]], "relaxed_in": "r²SCAN", "starting_structure": "a guess, made by putting other elements into another crystal's structure, with its cell estimated from like compounds, by learned potentials and a fit to DFT's volumes"}, "values": {"sites": {"Am": {"Vzz_1e21_V_per_m2": null}, "Mg1": {"Vzz_1e21_V_per_m2": 4.27, "asymmetry": 0.0, "Vzz_axis": "along c", "isotope": "25Mg", "quadrupole_coupling_size_MHz": 20.5, "highest_NQR_line_MHz": 6.16}, "Mg2": {"Vzz_1e21_V_per_m2": -0.98, "asymmetry": 0.0, "Vzz_axis": "along c (towards a neighbouring P)", "isotope": "25Mg", "quadrupole_coupling_size_MHz": 4.74, "highest_NQR_line_MHz": 1.42}, "P1": {"Vzz_1e21_V_per_m2": 2.55, "asymmetry": 0.0}, "P2": {"Vzz_1e21_V_per_m2": 0.4, "asymmetry": 0.0}}}, "ground_state": {"method": "r²SCAN", "program": "dft", "energy_above_hull_meV_per_atom": 35, "magnetic_order": "antiferromagnetic", "kind_of_order_is_decided_in_this_method": false}, "notes_on_the_results": {"notes": ["In 10²¹ V/m², Vzz comes out as +8.71 (asymmetry 0.00) at Am. That isn't given as a value, since the f shell may be partly filled, and this calculation can't be relied on for which of its orbitals are filled.", "At P1 and P2, a coarser mesh of k-points may change the gradient by up to a quarter, or by 0.04 × 10²¹ V/m² where it is small.", "The remaining notes are on the crystal's structure and ground state.", "The magnetic order is undecided, since the lowest states are too close to rank with confidence.", "Spin–orbit coupling takes the ground state's density of states at the Fermi level from 0.43 to 0.29 per eV per atom."]}, "run_times": {"this_property": ["r²SCAN single point with electric field gradients, 2 runs (14 atoms, spin-polarised): 30 s (432 k-points) and 58 s (900 k-points) on 16 vCPUs (Intel Xeon)."]}}